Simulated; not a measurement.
{"series": "Selective deposition: a layer of thiophene on each surface", "what_changes": "the surface", "about": "These values are gathered from the members' own records, and the series may have further members that aren't given here. A pair of members is compared in the methods that have both. The methods disagree on it if two put it in opposite orders, each by more than any stated margin, and it's otherwise too close to tell if one is within that margin. Signs are counted likewise. A percentage is null where the mean size is within the margin. Agreement between methods doesn't show that they're right.", "quantities": [{"quantity": "the energy of adding the first molecule, in eV", "methods_and_checks": ["Plane-wave PAW DFT on slabs in the DFT code, with no zero-point terms. Learned potentials proposed the packings, r²SCAN+rVV10 relaxed them, and any other method is a single point on those. Each energy is that of its own equation, and the full layer is by our own criterion. A lower packing may exist. This method's transition states missed our check against measurements: r²SCAN+rVV10 put 18 of 19, mostly of small molecules on silicon and metals, lower against the gas than experiments do, and was off by 0.38 eV on average (76% of their mean size, or 3.7 decades in a rate at 250 °C), and rev-vdW-DF2 by 0.30 eV (59%). A second check judged r²SCAN+rVV10's mean errors by pass marks that we fixed beforehand. Its measurements are mostly of small molecules, and its desorptions mostly of weakly bound ones, near 200 K. The 55 free-energy barriers to desorption from metals were 22% off, mostly too high, which passes, but is no better than guessing one value for all (rev-vdW-DF2 was 30% off, mostly too low, and misses). Without Au and Ag r²SCAN+rVV10's error is 32%, which would miss. The 31 on bare oxides and graphite were 18% off, which passes (rev-vdW-DF2 was 29% off, and misses). The 20 prefactors of desorption were 1.5 decades off, mostly too high, which only just passes, but is no better than guessing one value for all. The 16 free-energy barriers to a first reaction on metals were 26% off, mostly too low, which misses (rev-vdW-DF2 was 26% off, mostly too low, and misses). The 14 free-energy barriers to a layer's decomposition on metals were 51% off, mostly too high, which misses, and is no better than guessing one value for all (rev-vdW-DF2 was 50% off, and misses). The worst was four times too high, in a perfect layer that left its fragments no free site, and 3 more layers gave no value. The 10 chances that a precursor reacts at a collision were 4.2 decades off, too high in 8, which misses, and is no better than guessing one value for all (rev-vdW-DF2 was 4.0 decades off, too high in 8, and misses). About half of those references are our estimates from the dose that saturates a face, whereas the calculation is for its best site. The 12 chances that H₂ or CH₄ reacts at a collision with a metal were 1.6 decades off, too high in 12, which passes (rev-vdW-DF2 was 1.0 decades off, too high in 10, and passes). The 43 full layers' densities were 27% off, which misses. On metals the outcome was right for 42 of 43 molecules that react on heating, and 18 of 27 that leave whole, which misses. Another 5 of its slowest cases hadn't ended. No rate was checked for a precursor of Mo, Ru or Hf, on a native oxide, or for any precursor on a layer. The agreement is also counted without RPBE, for lack of a dispersion term. These are calculated steps on ideal slabs, and no forecast of whether or where a film grows, even where the methods agree. A rule that we built on such steps called 22 of 50 published cases of selective deposition rightly (44%), where always saying “no selectivity” gets 25."], "members": [{"member": "bare Cu(111)", "note": "thiophene → C₄H₃S* + ½ H₂ (scission of one of its C–H bonds), up to 4.7 per nm². Its own record lists a doubt.", "r²SCAN+rVV10": -0.26, "rev-vdW-DF2": 0.07, "optB88-vdW": 0.07, "RPBE": 1.12}, {"member": "bare Mo(110)", "note": "thiophene → C₄H₄S*, up to 2.6 per nm². Its own record lists a doubt.", "r²SCAN+rVV10": -4.49, "rev-vdW-DF2": -4.17, "optB88-vdW": -3.99, "RPBE": -2.62}, {"member": "bare Ru(0001)", "note": "thiophene → C₄H₄S*, up to 2.5 per nm². Its own record lists a doubt.", "r²SCAN+rVV10": -4.26, "rev-vdW-DF2": -3.84, "optB88-vdW": -3.59, "RPBE": -2.17}, {"member": "bare TiN(100)", "note": "thiophene → C₄H₃S* + ½ H₂ (scission of one of its C–H bonds on the face's metal atoms), up to 3.9 per nm². Its own record lists a doubt.", "r²SCAN+rVV10": -0.48, "rev-vdW-DF2": -0.27, "optB88-vdW": -0.39, "RPBE": 0.53}, {"member": "bare W(110)", "note": "thiophene → C₄H₄S*, up to 2.7 per nm².", "r²SCAN+rVV10": -4.52, "rev-vdW-DF2": -4.1, "optB88-vdW": -3.91, "RPBE": -2.6}], "agreement": {"margin": 0.03, "all methods but RPBE": {"on_each_member's_sign": {"agree": 4, "disagree": 1}, "on_each_pair's_order": {"agree": 9, "disagree": 0, "too_close_to_tell": 1}}, "all methods": {"on_each_member's_sign": {"agree": 3, "disagree": 2}, "on_each_pair's_order": {"agree": 9, "disagree": 0, "too_close_to_tell": 1}}, "rev-vdW-DF2 against r²SCAN+rVV10": {"on_each_member's_sign": {"agree": 4, "disagree": 1}, "on_each_pair's_order": {"agree": 9, "disagree": 0, "too_close_to_tell": 1}, "mean_difference": 0.34, "mean_absolute_difference_as_percent_of_the_mean_size": 12.1, "mean_absolute_difference_in_changes_between_members_as_percent_of_their_mean_size": 4.2}, "optB88-vdW against r²SCAN+rVV10": {"on_each_member's_sign": {"agree": 4, "disagree": 1}, "on_each_pair's_order": {"agree": 9, "disagree": 0, "too_close_to_tell": 1}, "mean_difference": 0.44, "mean_absolute_difference_as_percent_of_the_mean_size": 15.7, "mean_absolute_difference_in_changes_between_members_as_percent_of_their_mean_size": 11.5}, "RPBE against r²SCAN+rVV10": {"on_each_member's_sign": {"agree": 3, "disagree": 2}, "on_each_pair's_order": {"agree": 9, "disagree": 0, "too_close_to_tell": 1}, "mean_difference": 1.65, "mean_absolute_difference_as_percent_of_the_mean_size": 59.0, "mean_absolute_difference_in_changes_between_members_as_percent_of_their_mean_size": 21.5}}}, {"quantity": "the mean energy of adding a molecule, up to the full layer, in eV", "methods_and_checks": ["Plane-wave PAW DFT on slabs in the DFT code, with no zero-point terms. Learned potentials proposed the packings, r²SCAN+rVV10 relaxed them, and any other method is a single point on those. Each energy is that of its own equation, and the full layer is by our own criterion. A lower packing may exist. This method's transition states missed our check against measurements: r²SCAN+rVV10 put 18 of 19, mostly of small molecules on silicon and metals, lower against the gas than experiments do, and was off by 0.38 eV on average (76% of their mean size, or 3.7 decades in a rate at 250 °C), and rev-vdW-DF2 by 0.30 eV (59%). A second check judged r²SCAN+rVV10's mean errors by pass marks that we fixed beforehand. Its measurements are mostly of small molecules, and its desorptions mostly of weakly bound ones, near 200 K. The 55 free-energy barriers to desorption from metals were 22% off, mostly too high, which passes, but is no better than guessing one value for all (rev-vdW-DF2 was 30% off, mostly too low, and misses). Without Au and Ag r²SCAN+rVV10's error is 32%, which would miss. The 31 on bare oxides and graphite were 18% off, which passes (rev-vdW-DF2 was 29% off, and misses). The 20 prefactors of desorption were 1.5 decades off, mostly too high, which only just passes, but is no better than guessing one value for all. The 16 free-energy barriers to a first reaction on metals were 26% off, mostly too low, which misses (rev-vdW-DF2 was 26% off, mostly too low, and misses). The 14 free-energy barriers to a layer's decomposition on metals were 51% off, mostly too high, which misses, and is no better than guessing one value for all (rev-vdW-DF2 was 50% off, and misses). The worst was four times too high, in a perfect layer that left its fragments no free site, and 3 more layers gave no value. The 10 chances that a precursor reacts at a collision were 4.2 decades off, too high in 8, which misses, and is no better than guessing one value for all (rev-vdW-DF2 was 4.0 decades off, too high in 8, and misses). About half of those references are our estimates from the dose that saturates a face, whereas the calculation is for its best site. The 12 chances that H₂ or CH₄ reacts at a collision with a metal were 1.6 decades off, too high in 12, which passes (rev-vdW-DF2 was 1.0 decades off, too high in 10, and passes). The 43 full layers' densities were 27% off, which misses. On metals the outcome was right for 42 of 43 molecules that react on heating, and 18 of 27 that leave whole, which misses. Another 5 of its slowest cases hadn't ended. No rate was checked for a precursor of Mo, Ru or Hf, on a native oxide, or for any precursor on a layer. The agreement is also counted without RPBE, for lack of a dispersion term. These are calculated steps on ideal slabs, and no forecast of whether or where a film grows, even where the methods agree. A rule that we built on such steps called 22 of 50 published cases of selective deposition rightly (44%), where always saying “no selectivity” gets 25."], "members": [{"member": "bare Cu(111)", "note": "thiophene → C₄H₃S* + ½ H₂ (scission of one of its C–H bonds), up to 4.7 per nm². Its own record lists a doubt.", "r²SCAN+rVV10": -0.2, "rev-vdW-DF2": 0.02, "optB88-vdW": -0.04, "RPBE": 1.26}, {"member": "bare Mo(110)", "note": "thiophene → C₄H₄S*, up to 2.6 per nm². Its own record lists a doubt.", "r²SCAN+rVV10": -4.4, "rev-vdW-DF2": -4.07, "optB88-vdW": -3.9, "RPBE": -2.43}, {"member": "bare Ru(0001)", "note": "thiophene → C₄H₄S*, up to 2.5 per nm². Its own record lists a doubt.", "r²SCAN+rVV10": -3.75, "rev-vdW-DF2": -3.34, "optB88-vdW": -3.1, "RPBE": -1.52}, {"member": "bare TiN(100)", "note": "thiophene → C₄H₃S* + ½ H₂ (scission of one of its C–H bonds on the face's metal atoms), up to 3.9 per nm². Its own record lists a doubt.", "r²SCAN+rVV10": -0.48, "rev-vdW-DF2": -0.28, "optB88-vdW": -0.46, "RPBE": 0.73}, {"member": "bare W(110)", "note": "thiophene → C₄H₄S*, up to 2.7 per nm².", "r²SCAN+rVV10": -4.3, "rev-vdW-DF2": -3.84, "optB88-vdW": -3.6, "RPBE": -2.14}], "agreement": {"margin": 0.03, "all methods but RPBE": {"on_each_member's_sign": {"agree": 4, "disagree": 0, "too_close_to_tell": 1}, "on_each_pair's_order": {"agree": 10, "disagree": 0}}, "all methods": {"on_each_member's_sign": {"agree": 3, "disagree": 2}, "on_each_pair's_order": {"agree": 10, "disagree": 0}}, "rev-vdW-DF2 against r²SCAN+rVV10": {"on_each_member's_sign": {"agree": 4, "disagree": 0, "too_close_to_tell": 1}, "on_each_pair's_order": {"agree": 10, "disagree": 0}, "mean_difference": 0.324, "mean_absolute_difference_as_percent_of_the_mean_size": 12.3, "mean_absolute_difference_in_changes_between_members_as_percent_of_their_mean_size": 5.8}, "optB88-vdW against r²SCAN+rVV10": {"on_each_member's_sign": {"agree": 5, "disagree": 0}, "on_each_pair's_order": {"agree": 10, "disagree": 0}, "mean_difference": 0.406, "mean_absolute_difference_as_percent_of_the_mean_size": 15.5, "mean_absolute_difference_in_changes_between_members_as_percent_of_their_mean_size": 15.1}, "RPBE against r²SCAN+rVV10": {"on_each_member's_sign": {"agree": 3, "disagree": 2}, "on_each_pair's_order": {"agree": 10, "disagree": 0}, "mean_difference": 1.81, "mean_absolute_difference_as_percent_of_the_mean_size": 68.8, "mean_absolute_difference_in_changes_between_members_as_percent_of_their_mean_size": 22.4}}}]}